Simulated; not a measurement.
{"formula": "PbMn5Cl12", "space_group": "C2/m", "property": "magnetic ground state among collinear orders", "method": {"name": "r²SCAN+U+rVV10 (U = 1.7 eV on Mn)", "program": "dft", "known_error": "On oxides and halides with a U in our tests, it told rightly whether a magnet has a net moment or is an antiferromagnet in 158 of 184, missed measured ordered moments by 0.3 μB on average, and gave an order to 10 of 11 that really have none. Its competing phases and elements may have used any of our builds. Put on one zero, their energies agreed within 0.13 meV per atom in nine of ten, but about one magnetic run in fifty ended in another state."}, "notes": ["The moments are spins alone, and a site's is that within a sphere whose radius is about 0.4 of its atom's shortest bond.", "A label such as Mn1 counts that element's sites, in the structure's order.", "The values with spin–orbit coupling rest on a further run, with no atom moved and the spins started along c. All the others leave it out.", "In our tests on five chlorides and bromides, the gap in r²SCAN with a U was up to 1.5 eV too narrow.", "With spin–orbit coupling a gap in r²SCAN+U+rVV10 is usually too narrow, so it needn't be nearer the real one than the gap without."], "caution": "Some of these results are doubtful; see the notes after them.", "values": {"magnetic_order": "ferrimagnetic", "kind_of_order_is_decided_in_this_method": false, "net_moment_μB_per_formula_unit": 5.0, "magnetisation_T": 0.13, "site_moments_μB": {"Mn1": 4.52, "Mn2": -4.49, "Mn3": 4.52, "Cl1": 0.07, "Cl2": -0.06, "Cl3": 0.07, "Cl4": -0.06}, "with_spin_orbit": {"sizes_of_spin_moments_μB": {"Mn": 4.51}, "net_spin_moment_μB_per_formula_unit": 5.0}, "without_it_on_the_same_k_points": {"sizes_of_spin_moments_μB": {"Mn": 4.51}, "net_spin_moment_μB_per_formula_unit": 5.0}, "list_of_orders": [{"order": "the ground state's order (spins opposed in none of the Mn3–Mn3 pairs at 3.79 Å, none of the Mn2–Mn2 pairs at 3.79 Å and all of the Mn1–Mn2 pairs at 6.20 Å)", "energy_meV_per_magnetic_atom": -0.4}, {"order": "spins opposed in none of the Mn3–Mn3 pairs at 3.79 Å, none of the Mn2–Mn2 pairs at 3.79 Å and half of the Mn1–Mn2 pairs at 6.20 Å", "energy_meV_per_magnetic_atom": -0.2}, {"order": "parallel spins", "energy_meV_per_magnetic_atom": 0}, {"order": "spins opposed in all of the Mn3–Mn3 pairs at 3.79 Å, none of the Mn2–Mn2 pairs at 3.79 Å and all of the Mn1–Mn2 pairs at 6.20 Å", "energy_meV_per_magnetic_atom": 2.3}]}, "structure": {"cell": {"a": 6.564, "b": 11.368, "c": 11.807, "beta": 100.68}, "sites": [["Pb", "2a", 0, 0, 0], ["Mn", "2d", 0, 0.5, 0.5], ["Mn", "4g", 0, 0.3333, 0], ["Mn", "4h", 0, 0.1664, 0.5], ["Cl", "4i", 0.1263, 0, 0.3821], ["Cl", "4i", 0.33, 0, 0.8729], ["Cl", "8j", 0.1288, 0.3338, 0.3849], ["Cl", "8j", 0.2286, 0.1862, 0.1271]], "relaxed_in": "r²SCAN+U+rVV10 (U = 1.7 eV on Mn)", "starting_structure": "a calculated one from the Alexandria database"}, "ground_state": {"method": "r²SCAN+U+rVV10", "program": "dft", "energy_above_hull_meV_per_atom": 31}, "notes_on_the_results": {"notes": ["By their coarse meshes of k-points, the list's energies can be several meV off.", "The magnetic order is undecided, since the lowest states are too close to rank with confidence. One of them has opposed spins and no net moment, and the values are for another. Spins are parallel out to 3.79 Å, and opposed in all of the Mn1–Mn2 pairs at 6.20 Å and in all of the Mn2–Mn3 pairs at 6.20 Å.", "This is the lowest state found from 36 collinear starts. The list's distances and energies, per Mn, are from rougher runs with fewer k-points, on the structure relaxed from parallel spins. With the full k-points, and relaxed only where that promised a gain, this state lies 0.4 meV per Mn below parallel spins. Relaxing this order promised next to no gain, so its structure is the one to which the parallel start relaxed. In the rougher runs, an opposed order at +2.1 meV per Mn has a gap in r²SCAN+U+rVV10 that is 0.31 eV wider than parallel spins'. The list leaves out further states, from +1.6 up."]}}